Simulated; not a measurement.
{"material": "amorphous La₀.₈Al₀.₂O₁.₅ on 4H-SiC", "family": "amorphous insulators on GaN and silicon carbide", "design": {"channel": "4H-SiC", "host": "La", "guest": "Al", "share": 0.2, "nitrogen": 0}, "what": "one periodic stack of amorphous La₀.₈Al₀.₂O₁.₅ and 4H-SiC(0001), with two interfaces", "formula": "Al7La29C120H24O66Si120", "method": "Quenched from the melt with the learned potential PET-MAD, and partly relaxed in r²SCAN with the channel's inner planes held. The barriers use this stack's line-up, HSE06 edges for the channel, and dielectric-dependent PBE0 edges for the vibrating glass. The channel is two mirrored halves, whose backs are capped with hydrogen and face each other across a gap.", "check_against_measurements": {"summary": "Barriers for holes were compared with 18 photoemission values from three groups, mostly of simple oxides on GaN. A change of insulator within one group's values was 0.63 eV off, against 1.03 eV for predicting no change, but among the metal oxides alone it was hardly better than predicting no change. Barriers for electrons failed the same check (1.6 eV off, no better than no change), and oxynitrides, the interface's own dipole and the other properties are unchecked.", "properties": {"barrier for holes": {"bar": "missed, with an error in a change of 0.63 eV, where 0.5 was allowed and predicting no change gives 1.03", "least_change_taken_as_resolved": "0.65 eV"}}, "failed": {"barrier for electrons": "an error in a change of 1.63 eV, against a bar of 0.50 and 1.60 for predicting no change"}}, "known_limit": "Against 12 measured cases on GaN and SiC, ten of this method's conduction edges were within about 0.8 eV, as often high as low. MgO's was about 3 eV too low, and that of an oxide of Al and Ti 1.5 eV too high. So a change in the barrier for electrons between insulators was no better than predicting none.", "caveats": ["By our own rule, a cell is partly crystallised if its cations' strongest Bragg peak is over half a perfect crystal's. Glassy ones have 0.15 to 0.4 of it, and some lie between.", "The hybrid's gaps of these glasses can miss those of real films by about 2 eV either way. Silica's is 9.9 eV against a measured 8.9 (Afanas'ev and Stesmans, 2000), and MgO's barriers on GaN are 2.3 eV for holes and 0.1 for electrons, against a measured 1.2 and 2.8 (Supardan and colleagues, 2019)."], "quench_ps": 13.8, "partly_crystallised": false, "strongest_bragg_peak_of_the_cations": 0.317, "barriers_ev": {"electrons": 0.418, "holes": 1.933}, "r2scan_gap_at_one_k_point_ev": 1.023, "largest_force_left_ev_angstrom": 0.117, "structure_from_learned_potential": {"lattice_angstrom": [[9.228, 5.328, 0.0], [-9.228, 5.328, 0.0], [0.0, 0.0, 46.323]], "sites_fractional": [["Si", 0.0031, 0.5047, 0.5914], ["Si", 0.1697, 0.8354, 0.5916], ["Si", 0.999, 0.9974, 0.5923], ["Si", 0.1647, 0.3313, 0.5945], ["Si", 0.3373, 0.6707, 0.5922], ["Si", 0.3365, 0.1702, 0.593], ["Si", 0.5023, 0.5, 0.5932], ["Si", 0.6667, 0.8329, 0.5918], ["Si", 0.5054, 0.0028, 0.5912], ["Si", 0.6737, 0.3324, 0.5909], ["Si", 0.8374, 0.665, 0.5918], ["Si", 0.8328, 0.1646, 0.5883], ["C", 0.1698, 0.6688, 0.5778], ["C", 0.336, 0.0027, 0.5786], ["C", 0.1668, 0.1669, 0.5791], ["C", 0.3333, 0.4988, 0.5797], ["C", 0.5023, 0.8348, 0.5775], ["C", 0.5045, 0.3346, 0.5787], ["C", 0.669, 0.6657, 0.5787], ["C", 0.8343, 0.9983, 0.5774], ["C", 0.6684, 0.1666, 0.5762], ["C", 0.8363, 0.5004, 0.5772], ["C", 0.0017, 0.8332, 0.5779], ["C", 0.0025, 0.336, 0.5786], ["Si", 0.1672, 0.6671, 0.5373], ["Si", 0.3335, 0.0005, 0.5377], ["Si", 0.1668, 0.167, 0.5381], ["Si", 0.3331, 0.4994, 0.5382], ["Si", 0.5001, 0.8333, 0.5373], ["Si", 0.5006, 0.3337, 0.5378], ["Si", 0.6668, 0.6661, 0.5378], ["Si", 0.8334, 0.9997, 0.537], ["Si", 0.6669, 0.1665, 0.5364], ["Si", 0.8337, 0.5003, 0.537], ["Si", 0.0002, 0.8334, 0.5374], ["Si", 0.0005, 0.3336, 0.5375], ["C", 0.1667, 0.5, 0.5238], ["C", 0.3333, 0.8333, 0.5238], ["C", 0.1667, 1.0, 0.5238], ["C", 0.3333, 0.3333, 0.5238], ["C", 0.5, 0.6667, 0.5238], ["C", 0.5, 0.1667, 0.5238], ["C", 0.6667, 0.5, 0.5238], ["C", 0.8333, 0.8333, 0.5238], ["C", 0.6667, 1.0, 0.5238], ["C", 0.8333, 0.3333, 0.5238], ["C", 0.0, 0.6667, 0.5238], ["C", 0.0, 0.1667, 0.5238], ["Si", 0.1667, 0.5, 0.4829], ["Si", 0.3333, 0.8333, 0.4829], ["Si", 0.1667, 1.0, 0.4829], ["Si", 0.3333, 0.3333, 0.4829], ["Si", 0.5, 0.6667, 0.4829], ["Si", 0.5, 0.1667, 0.4829], ["Si", 0.6667, 0.5, 0.4829], ["Si", 0.8333, 0.8333, 0.4829], ["Si", 0.6667, 1.0, 0.4829], ["Si", 0.8333, 0.3333, 0.4829], ["Si", 0.0, 0.6667, 0.4829], ["Si", 0.0, 0.1667, 0.4829], ["C", 0.1667, 0.6667, 0.4693], ["C", 0.3333, 0.0, 0.4693], ["C", 0.1667, 0.1667, 0.4693], ["C", 0.3333, 0.5, 0.4693], ["C", 0.5, 0.8333, 0.4693], ["C", 0.5, 0.3333, 0.4693], ["C", 0.6667, 0.6667, 0.4693], ["C", 0.8333, 0.0, 0.4693], ["C", 0.6667, 0.1667, 0.4693], ["C", 0.8333, 0.5, 0.4693], ["C", 0.0, 0.8333, 0.4693], ["C", 0.0, 0.3333, 0.4693], ["Si", 0.1667, 0.6667, 0.4285], ["Si", 0.3333, 0.0, 0.4285], ["Si", 0.1667, 0.1667, 0.4285], ["Si", 0.3333, 0.5, 0.4285], ["Si", 0.5, 0.8333, 0.4285], ["Si", 0.5, 0.3333, 0.4285], ["Si", 0.6667, 0.6667, 0.4285], ["Si", 0.8333, 0.0, 0.4285], ["Si", 0.6667, 0.1667, 0.4285], ["Si", 0.8333, 0.5, 0.4285], ["Si", 0.0, 0.8333, 0.4285], ["Si", 0.0, 0.3333, 0.4285], ["C", 1.0, 0.5, 0.4151], ["C", 0.1667, 0.8333, 0.4151], ["C", 0.0, 0.0, 0.4151], ["C", 0.1667, 0.3333, 0.4151], ["C", 0.3333, 0.6667, 0.4151], ["C", 0.3333, 0.1667, 0.4151], ["C", 0.5, 0.5, 0.4151], ["C", 0.6667, 0.8333, 0.4151], ["C", 0.5, 1.0, 0.4151], ["C", 0.6667, 0.3333, 0.4151], ["C", 0.8333, 0.6667, 0.4151], ["C", 0.8333, 0.1667, 0.4151], ["Si", 1.0, 0.5, 0.3742], ["Si", 0.1667, 0.8333, 0.3742], ["Si", 0.0, 0.0, 0.3742], ["Si", 0.1667, 0.3333, 0.3742], ["Si", 0.3333, 0.6667, 0.3742], ["Si", 0.3333, 0.1667, 0.3742], ["Si", 0.5, 0.5, 0.3742], ["Si", 0.6667, 0.8333, 0.3742], ["Si", 0.5, 1.0, 0.3742], ["Si", 0.6667, 0.3333, 0.3742], ["Si", 0.8333, 0.6667, 0.3742], ["Si", 0.8333, 0.1667, 0.3742], ["C", 0.1667, 0.6667, 0.3606], ["C", 0.3333, 0.0, 0.3606], ["C", 0.1667, 0.1667, 0.3606], ["C", 0.3333, 0.5, 0.3606], ["C", 0.5, 0.8333, 0.3606], ["C", 0.5, 0.3333, 0.3606], ["C", 0.6667, 0.6667, 0.3606], ["C", 0.8333, 0.0, 0.3606], ["C", 0.6667, 0.1667, 0.3606], ["C", 0.8333, 0.5, 0.3606], ["C", 0.0, 0.8333, 0.3606], ["C", 0.0, 0.3333, 0.3606], ["H", 0.1667, 0.6667, 0.3375], ["H", 0.3333, 0.0, 0.3375], ["H", 0.1667, 0.1667, 0.3375], ["H", 0.3333, 0.5, 0.3375], ["H", 0.5, 0.8333, 0.3375], ["H", 0.5, 0.3333, 0.3375], ["H", 0.6667, 0.6667, 0.3375], ["H", 0.8333, 0.0, 0.3375], ["H", 0.6667, 0.1667, 0.3375], ["H", 0.8333, 0.5, 0.3375], ["H", 0.0, 0.8333, 0.3375], ["H", 0.0, 0.3333, 0.3375], ["Si", 0.0028, 0.5034, 0.9982], ["Si", 0.1688, 0.8341, 0.0007], ["Si", 0.9997, 0.0024, 0.0014], ["Si", 0.1704, 0.3377, 0.9979], ["Si", 0.339, 0.6708, 0.0006], ["Si", 0.3294, 0.1634, 0.0001], ["Si", 0.502, 0.5065, 0.0003], ["Si", 0.6675, 0.8407, 0.9997], ["Si", 0.494, 0.0008, 0.0005], ["Si", 0.6654, 0.3349, 0.9992], ["Si", 0.8299, 0.6662, 0.0009], ["Si", 0.8366, 0.1727, 0.9979], ["C", 0.1681, 0.6677, 0.0131], ["C", 0.3302, 0.0004, 0.0147], ["C", 0.1661, 0.1696, 0.0131], ["C", 0.334, 0.5011, 0.0135], ["C", 0.5021, 0.8384, 0.0142], ["C", 0.4984, 0.3346, 0.0126], ["C", 0.6675, 0.6722, 0.0137], ["C", 0.8346, 0.0058, 0.0131], ["C", 0.6672, 0.1686, 0.0122], ["C", 0.8338, 0.5008, 0.0127], ["C", 0.9995, 0.8334, 0.0137], ["C", 0.0026, 0.3369, 0.012], ["Si", 0.1667, 0.6665, 0.0542], ["Si", 0.3327, 0.9999, 0.0549], ["Si", 0.1667, 0.1677, 0.0542], ["Si", 0.333, 0.4996, 0.0543], ["Si", 0.5005, 0.8343, 0.0546], ["Si", 0.4996, 0.3334, 0.054], ["Si", 0.6667, 0.6678, 0.0545], ["Si", 0.8333, 0.0014, 0.0542], ["Si", 0.6672, 0.1671, 0.0538], ["Si", 0.8336, 0.4998, 0.054], ["Si", 1.0, 0.8332, 0.0546], ["Si", 0.0005, 0.3339, 0.0536], ["C", 0.1667, 0.5, 0.0678], ["C", 0.3333, 0.8333, 0.0678], ["C", 0.1667, 1.0, 0.0678], ["C", 0.3333, 0.3333, 0.0678], ["C", 0.5, 0.6667, 0.0678], ["C", 0.5, 0.1667, 0.0678], ["C", 0.6667, 0.5, 0.0678], ["C", 0.8333, 0.8333, 0.0678], ["C", 0.6667, 1.0, 0.0678], ["C", 0.8333, 0.3333, 0.0678], ["C", 0.0, 0.6667, 0.0678], ["C", 0.0, 0.1667, 0.0678], ["Si", 0.1667, 0.5, 0.1087], ["Si", 0.3333, 0.8333, 0.1087], ["Si", 0.1667, 1.0, 0.1087], ["Si", 0.3333, 0.3333, 0.1087], ["Si", 0.5, 0.6667, 0.1087], ["Si", 0.5, 0.1667, 0.1087], ["Si", 0.6667, 0.5, 0.1087], ["Si", 0.8333, 0.8333, 0.1087], ["Si", 0.6667, 1.0, 0.1087], ["Si", 0.8333, 0.3333, 0.1087], ["Si", 0.0, 0.6667, 0.1087], ["Si", 0.0, 0.1667, 0.1087], ["C", 0.1667, 0.6667, 0.1223], ["C", 0.3333, 0.0, 0.1223], ["C", 0.1667, 0.1667, 0.1223], ["C", 0.3333, 0.5, 0.1223], ["C", 0.5, 0.8333, 0.1223], ["C", 0.5, 0.3333, 0.1223], ["C", 0.6667, 0.6667, 0.1223], ["C", 0.8333, 0.0, 0.1223], ["C", 0.6667, 0.1667, 0.1223], ["C", 0.8333, 0.5, 0.1223], ["C", 0.0, 0.8333, 0.1223], ["C", 0.0, 0.3333, 0.1223], ["Si", 0.1667, 0.6667, 0.1631], ["Si", 0.3333, 0.0, 0.1631], ["Si", 0.1667, 0.1667, 0.1631], ["Si", 0.3333, 0.5, 0.1631], ["Si", 0.5, 0.8333, 0.1631], ["Si", 0.5, 0.3333, 0.1631], ["Si", 0.6667, 0.6667, 0.1631], ["Si", 0.8333, 0.0, 0.1631], ["Si", 0.6667, 0.1667, 0.1631], ["Si", 0.8333, 0.5, 0.1631], ["Si", 0.0, 0.8333, 0.1631], ["Si", 0.0, 0.3333, 0.1631], ["C", 1.0, 0.5, 0.1765], ["C", 0.1667, 0.8333, 0.1765], ["C", 0.0, 0.0, 0.1765], ["C", 0.1667, 0.3333, 0.1765], ["C", 0.3333, 0.6667, 0.1765], ["C", 0.3333, 0.1667, 0.1765], ["C", 0.5, 0.5, 0.1765], ["C", 0.6667, 0.8333, 0.1765], ["C", 0.5, 1.0, 0.1765], ["C", 0.6667, 0.3333, 0.1765], ["C", 0.8333, 0.6667, 0.1765], ["C", 0.8333, 0.1667, 0.1765], ["Si", 1.0, 0.5, 0.2174], ["Si", 0.1667, 0.8333, 0.2174], ["Si", 0.0, 0.0, 0.2174], ["Si", 0.1667, 0.3333, 0.2174], ["Si", 0.3333, 0.6667, 0.2174], ["Si", 0.3333, 0.1667, 0.2174], ["Si", 0.5, 0.5, 0.2174], ["Si", 0.6667, 0.8333, 0.2174], ["Si", 0.5, 1.0, 0.2174], ["Si", 0.6667, 0.3333, 0.2174], ["Si", 0.8333, 0.6667, 0.2174], ["Si", 0.8333, 0.1667, 0.2174], ["C", 0.1667, 0.6667, 0.231], ["C", 0.3333, 0.0, 0.231], ["C", 0.1667, 0.1667, 0.231], ["C", 0.3333, 0.5, 0.231], ["C", 0.5, 0.8333, 0.231], ["C", 0.5, 0.3333, 0.231], ["C", 0.6667, 0.6667, 0.231], ["C", 0.8333, 0.0, 0.231], ["C", 0.6667, 0.1667, 0.231], ["C", 0.8333, 0.5, 0.231], ["C", 0.0, 0.8333, 0.231], ["C", 0.0, 0.3333, 0.231], ["H", 0.1667, 0.6667, 0.2541], ["H", 0.3333, 0.0, 0.2541], ["H", 0.1667, 0.1667, 0.2541], ["H", 0.3333, 0.5, 0.2541], ["H", 0.5, 0.8333, 0.2541], ["H", 0.5, 0.3333, 0.2541], ["H", 0.6667, 0.6667, 0.2541], ["H", 0.8333, 0.0, 0.2541], ["H", 0.6667, 0.1667, 0.2541], ["H", 0.8333, 0.5, 0.2541], ["H", 0.0, 0.8333, 0.2541], ["H", 0.0, 0.3333, 0.2541], ["La", 0.5617, 0.3515, 0.6606], ["O", 0.0022, 0.5125, 0.6267], ["O", 0.3402, 0.1823, 0.6279], ["O", 0.1666, 0.8275, 0.6269], ["La", 0.0379, 0.1621, 0.9271], ["O", 0.1232, 0.0069, 0.8194], ["O", 0.5047, 0.4991, 0.6287], ["La", 0.1643, 0.809, 0.8316], ["O", 0.6632, 0.3393, 0.9636], ["O", 0.8315, 0.429, 0.6806], ["O", 0.7957, 0.1985, 0.8904], ["O", 0.9443, 0.6808, 0.8027], ["La", 0.9965, 0.4034, 0.8533], ["O", 0.9025, 0.095, 0.6807], ["Al", 0.9287, 0.6959, 0.8924], ["O", 0.8549, 0.6499, 0.7439], ["La", 0.5994, 0.5516, 0.7409], ["O", 0.6625, 0.1515, 0.7002], ["O", 0.0124, 0.5892, 0.8947], ["O", 0.1082, 0.3652, 0.8987], ["La", 0.8301, 0.4005, 0.9267], ["O", 0.1556, 0.8322, 0.9647], ["O", 0.3581, 0.1099, 0.6833], ["La", 0.8416, 0.456, 0.7823], ["O", 0.5164, 0.6701, 0.826], ["O", 0.9433, 0.7866, 0.8595], ["La", 0.6506, 0.6962, 0.9278], ["O", 0.6931, 0.8957, 0.896], ["O", 0.6709, 0.8325, 0.6263], ["La", 0.3026, 0.3642, 0.8718], ["O", 0.6716, 0.855, 0.9643], ["La", 0.7071, 0.9694, 0.7177], ["O", 0.6895, 0.7934, 0.757], ["La", 0.2762, 0.5443, 0.7998], ["O", 0.3561, 0.0645, 0.7768], ["O", 0.2159, 0.3439, 0.8272], ["La", 0.3679, 0.5576, 0.6651], ["O", 0.5894, 0.5576, 0.6866], ["Al", 0.7818, 0.0442, 0.872], ["O", 0.7826, 0.3973, 0.8372], ["La", 0.0984, 0.2937, 0.7339], ["O", 0.652, 0.0093, 0.8445], ["La", 0.9445, 0.8639, 0.7713], ["O", 0.925, 0.3872, 0.7345], ["La", 0.4444, 0.1163, 0.727], ["O", 0.987, 0.7681, 0.6762], ["O", 0.8245, 0.8689, 0.815], ["La", 0.628, 0.8859, 0.7982], ["O", 0.3534, 0.675, 0.9663], ["O", 0.0075, 0.8435, 0.9168], ["Al", 0.7696, 0.3324, 0.7128], ["O", 0.4358, 0.5735, 0.9003], ["O", 0.35, 0.9576, 0.8641], ["La", 0.041, 0.6574, 0.7138], ["O", 0.0059, 0.5054, 0.9625], ["O", 0.5419, 0.9758, 0.7549], ["O", 0.2486, 0.1811, 0.9066], ["O", 0.8421, 0.1787, 0.9617], ["La", 0.4484, 0.779, 0.8675], ["Al", 0.0294, 0.6746, 0.6475], ["La", 0.4583, 0.3279, 0.9358], ["O", 0.229, 0.3399, 0.6921], ["O", 0.479, 0.3354, 0.8456], ["O", 0.2194, 0.6172, 0.848], ["O", 0.7485, 0.5647, 0.9029], ["O", 0.0316, 0.4399, 0.8006], ["O", 0.5212, 0.0164, 0.6257], ["La", 0.1502, 0.1248, 0.6628], ["O", 0.515, 0.5216, 0.9651], ["Al", 0.3614, 0.9034, 0.769], ["Al", 0.9666, 0.9488, 0.8409], ["O", 0.2414, 0.8345, 0.7397], ["O", 0.1459, 0.3226, 0.6299], ["La", 0.7805, 0.7818, 0.6609], ["O", 0.3188, 0.1493, 0.9649], ["La", 0.6296, 0.0198, 0.9337], ["O", 0.5239, 0.8044, 0.6871], ["O", 0.9643, 0.0648, 0.7454], ["Al", 0.9965, 0.8287, 0.9541], ["La", 0.2911, 0.9712, 0.9179], ["O", 0.9974, 0.9873, 0.9655], ["O", 0.8546, 0.66, 0.6271], ["La", 0.3795, 0.8903, 0.6616], ["La", 0.2205, 0.578, 0.9286], ["O", 0.5371, 0.1824, 0.9105], ["O", 0.6339, 0.3504, 0.7311], ["O", 0.9868, 0.9865, 0.6271], ["O", 0.6119, 0.4654, 0.7892], ["O", 0.3515, 0.8039, 0.7993], ["O", 0.9528, 0.0757, 0.8627], ["O", 0.6926, 0.3241, 0.6256], ["La", 0.5767, 0.1898, 0.8605], ["La", 0.6963, 0.5851, 0.832], ["O", 0.1645, 0.6603, 0.6727], ["O", 0.47, 0.9974, 0.9659], ["O", 0.3121, 0.3911, 0.763], ["O", 0.8353, 0.6767, 0.9647], ["La", 0.8834, 0.2715, 0.6524], ["La", 0.3426, 0.248, 0.801], ["O", 0.3905, 0.8258, 0.9128], ["O", 0.3469, 0.6856, 0.6268], ["O", 0.1764, 0.3386, 0.9621]]}, "structure_after_r2scan": {"lattice_angstrom": [[9.228, 5.328, 0.0], [-9.228, 5.328, 0.0], [0.0, 0.0, 46.323]], "sites_fractional": [["Si", 0.0023, 0.5067, 0.5917], ["Si", 0.1703, 0.8358, 0.5919], ["Si", 0.0004, 0.9986, 0.5921], ["Si", 0.1675, 0.3321, 0.5943], ["Si", 0.337, 0.668, 0.5926], ["Si", 0.3353, 0.1692, 0.5931], ["Si", 0.5052, 0.5005, 0.5932], ["Si", 0.6656, 0.833, 0.5924], ["Si", 0.503, 0.0013, 0.5919], ["Si", 0.674, 0.3346, 0.5911], ["Si", 0.8395, 0.6662, 0.5912], ["Si", 0.8332, 0.1645, 0.5818], ["C", 0.1703, 0.6685, 0.5782], ["C", 0.336, 0.0027, 0.5788], ["C", 0.1673, 0.1674, 0.5791], ["C", 0.3349, 0.4985, 0.5797], ["C", 0.5014, 0.8343, 0.578], ["C", 0.5041, 0.3338, 0.579], ["C", 0.6703, 0.6675, 0.5789], ["C", 0.8341, 0.9979, 0.5774], ["C", 0.6673, 0.1662, 0.5765], ["C", 0.8362, 0.5005, 0.5769], ["C", 0.0033, 0.8347, 0.5779], ["C", 0.0019, 0.3356, 0.5792], ["Si", 0.1673, 0.6676, 0.5376], ["Si", 0.3331, 1.0, 0.5379], ["Si", 0.1676, 0.167, 0.5381], ["Si", 0.334, 0.4992, 0.5383], ["Si", 0.4994, 0.8327, 0.5376], ["Si", 0.5006, 0.3338, 0.5379], ["Si", 0.6667, 0.6662, 0.5379], ["Si", 0.833, 0.9985, 0.5362], ["Si", 0.6656, 0.1662, 0.5359], ["Si", 0.8337, 0.5007, 0.537], ["Si", 0.0011, 0.8337, 0.5375], ["Si", 0.0011, 0.3346, 0.5367], ["C", 0.1667, 0.5, 0.5238], ["C", 0.3333, 0.8333, 0.5238], ["C", 0.1667, 1.0, 0.5238], ["C", 0.3333, 0.3333, 0.5238], ["C", 0.5, 0.6667, 0.5238], ["C", 0.5, 0.1667, 0.5238], ["C", 0.6667, 0.5, 0.5238], ["C", 0.8333, 0.8333, 0.5238], ["C", 0.6667, 1.0, 0.5238], ["C", 0.8333, 0.3333, 0.5238], ["C", 0.0, 0.6667, 0.5238], ["C", 0.0, 0.1667, 0.5238], ["Si", 0.1667, 0.5, 0.4829], ["Si", 0.3333, 0.8333, 0.4829], ["Si", 0.1667, 1.0, 0.4829], ["Si", 0.3333, 0.3333, 0.4829], ["Si", 0.5, 0.6667, 0.4829], ["Si", 0.5, 0.1667, 0.4829], ["Si", 0.6667, 0.5, 0.4829], ["Si", 0.8333, 0.8333, 0.4829], ["Si", 0.6667, 1.0, 0.4829], ["Si", 0.8333, 0.3333, 0.4829], ["Si", 0.0, 0.6667, 0.4829], ["Si", 0.0, 0.1667, 0.4829], ["C", 0.1667, 0.6667, 0.4693], ["C", 0.3333, 0.0, 0.4693], ["C", 0.1667, 0.1667, 0.4693], ["C", 0.3333, 0.5, 0.4693], ["C", 0.5, 0.8333, 0.4693], ["C", 0.5, 0.3333, 0.4693], ["C", 0.6667, 0.6667, 0.4693], ["C", 0.8333, 0.0, 0.4693], ["C", 0.6667, 0.1667, 0.4693], ["C", 0.8333, 0.5, 0.4693], ["C", 0.0, 0.8333, 0.4693], ["C", 0.0, 0.3333, 0.4693], ["Si", 0.1667, 0.6667, 0.4285], ["Si", 0.3333, 0.0, 0.4285], ["Si", 0.1667, 0.1667, 0.4285], ["Si", 0.3333, 0.5, 0.4285], ["Si", 0.5, 0.8333, 0.4285], ["Si", 0.5, 0.3333, 0.4285], ["Si", 0.6667, 0.6667, 0.4285], ["Si", 0.8333, 0.0, 0.4285], ["Si", 0.6667, 0.1667, 0.4285], ["Si", 0.8333, 0.5, 0.4285], ["Si", 0.0, 0.8333, 0.4285], ["Si", 0.0, 0.3333, 0.4285], ["C", 1.0, 0.5, 0.4151], ["C", 0.1667, 0.8333, 0.4151], ["C", 0.0, 0.0, 0.4151], ["C", 0.1667, 0.3333, 0.4151], ["C", 0.3333, 0.6667, 0.4151], ["C", 0.3333, 0.1667, 0.4151], ["C", 0.5, 0.5, 0.4151], ["C", 0.6667, 0.8333, 0.4151], ["C", 0.5, 1.0, 0.4151], ["C", 0.6667, 0.3333, 0.4151], ["C", 0.8333, 0.6667, 0.4151], ["C", 0.8333, 0.1667, 0.4151], ["Si", 1.0, 0.5, 0.3742], ["Si", 0.1667, 0.8333, 0.3742], ["Si", 0.0, 0.0, 0.3742], ["Si", 0.1667, 0.3333, 0.3742], ["Si", 0.3333, 0.6667, 0.3742], ["Si", 0.3333, 0.1667, 0.3742], ["Si", 0.5, 0.5, 0.3742], ["Si", 0.6667, 0.8333, 0.3742], ["Si", 0.5, 1.0, 0.3742], ["Si", 0.6667, 0.3333, 0.3742], ["Si", 0.8333, 0.6667, 0.3742], ["Si", 0.8333, 0.1667, 0.3742], ["C", 0.1667, 0.6667, 0.3606], ["C", 0.3333, 0.0, 0.3606], ["C", 0.1667, 0.1667, 0.3606], ["C", 0.3333, 0.5, 0.3606], ["C", 0.5, 0.8333, 0.3606], ["C", 0.5, 0.3333, 0.3606], ["C", 0.6667, 0.6667, 0.3606], ["C", 0.8333, 0.0, 0.3606], ["C", 0.6667, 0.1667, 0.3606], ["C", 0.8333, 0.5, 0.3606], ["C", 0.0, 0.8333, 0.3606], ["C", 0.0, 0.3333, 0.3606], ["H", 0.1667, 0.6667, 0.3375], ["H", 0.3333, 0.0, 0.3375], ["H", 0.1667, 0.1667, 0.3375], ["H", 0.3333, 0.5, 0.3375], ["H", 0.5, 0.8333, 0.3375], ["H", 0.5, 0.3333, 0.3375], ["H", 0.6667, 0.6667, 0.3375], ["H", 0.8333, 0.0, 0.3375], ["H", 0.6667, 0.1667, 0.3375], ["H", 0.8333, 0.5, 0.3375], ["H", 0.0, 0.8333, 0.3375], ["H", 0.0, 0.3333, 0.3375], ["Si", 0.9998, 0.4999, 0.9986], ["Si", 0.1665, 0.8314, 0.0007], ["Si", 0.9975, 0.999, 0.0016], ["Si", 0.1662, 0.3335, 0.9982], ["Si", 0.3367, 0.6674, 0.0009], ["Si", 0.3274, 0.1609, 0.0002], ["Si", 0.498, 0.5011, 0.0005], ["Si", 0.6653, 0.8367, 0.0], ["Si", 0.4917, 0.9978, 0.0009], ["Si", 0.6629, 0.3317, 0.9993], ["Si", 0.8265, 0.6626, 0.0014], ["Si", 0.8328, 0.1686, 0.9979], ["C", 0.166, 0.6652, 0.0131], ["C", 0.3279, 0.9977, 0.0148], ["C", 0.164, 0.1666, 0.0133], ["C", 0.331, 0.4976, 0.0137], ["C", 0.5, 0.8353, 0.0143], ["C", 0.4966, 0.3315, 0.013], ["C", 0.664, 0.6681, 0.0139], ["C", 0.8326, 0.0026, 0.0132], ["C", 0.6648, 0.1658, 0.0125], ["C", 0.8314, 0.4979, 0.0129], ["C", 0.9973, 0.8305, 0.0139], ["C", 0.9992, 0.3334, 0.0122], ["Si", 0.1664, 0.6662, 0.0541], ["Si", 0.3322, 0.9994, 0.0548], ["Si", 0.1663, 0.1672, 0.0541], ["Si", 0.3325, 0.499, 0.0542], ["Si", 0.5003, 0.8338, 0.0545], ["Si", 0.4993, 0.3327, 0.054], ["Si", 0.666, 0.6671, 0.0545], ["Si", 0.833, 0.001, 0.0541], ["Si", 0.6668, 0.1666, 0.0537], ["Si", 0.8331, 0.4993, 0.054], ["Si", 0.9997, 0.8327, 0.0546], ["Si", 1.0, 0.3333, 0.0535], ["C", 0.1667, 0.5, 0.0678], ["C", 0.3333, 0.8333, 0.0678], ["C", 0.1667, 1.0, 0.0678], ["C", 0.3333, 0.3333, 0.0678], ["C", 0.5, 0.6667, 0.0678], ["C", 0.5, 0.1667, 0.0678], ["C", 0.6667, 0.5, 0.0678], ["C", 0.8333, 0.8333, 0.0678], ["C", 0.6667, 1.0, 0.0678], ["C", 0.8333, 0.3333, 0.0678], ["C", 0.0, 0.6667, 0.0678], ["C", 0.0, 0.1667, 0.0678], ["Si", 0.1667, 0.5, 0.1087], ["Si", 0.3333, 0.8333, 0.1087], ["Si", 0.1667, 1.0, 0.1087], ["Si", 0.3333, 0.3333, 0.1087], ["Si", 0.5, 0.6667, 0.1087], ["Si", 0.5, 0.1667, 0.1087], ["Si", 0.6667, 0.5, 0.1087], ["Si", 0.8333, 0.8333, 0.1087], ["Si", 0.6667, 1.0, 0.1087], ["Si", 0.8333, 0.3333, 0.1087], ["Si", 0.0, 0.6667, 0.1087], ["Si", 0.0, 0.1667, 0.1087], ["C", 0.1667, 0.6667, 0.1223], ["C", 0.3333, 0.0, 0.1223], ["C", 0.1667, 0.1667, 0.1223], ["C", 0.3333, 0.5, 0.1223], ["C", 0.5, 0.8333, 0.1223], ["C", 0.5, 0.3333, 0.1223], ["C", 0.6667, 0.6667, 0.1223], ["C", 0.8333, 0.0, 0.1223], ["C", 0.6667, 0.1667, 0.1223], ["C", 0.8333, 0.5, 0.1223], ["C", 0.0, 0.8333, 0.1223], ["C", 0.0, 0.3333, 0.1223], ["Si", 0.1667, 0.6667, 0.1631], ["Si", 0.3333, 0.0, 0.1631], ["Si", 0.1667, 0.1667, 0.1631], ["Si", 0.3333, 0.5, 0.1631], ["Si", 0.5, 0.8333, 0.1631], ["Si", 0.5, 0.3333, 0.1631], ["Si", 0.6667, 0.6667, 0.1631], ["Si", 0.8333, 0.0, 0.1631], ["Si", 0.6667, 0.1667, 0.1631], ["Si", 0.8333, 0.5, 0.1631], ["Si", 0.0, 0.8333, 0.1631], ["Si", 0.0, 0.3333, 0.1631], ["C", 1.0, 0.5, 0.1765], ["C", 0.1667, 0.8333, 0.1765], ["C", 0.0, 0.0, 0.1765], ["C", 0.1667, 0.3333, 0.1765], ["C", 0.3333, 0.6667, 0.1765], ["C", 0.3333, 0.1667, 0.1765], ["C", 0.5, 0.5, 0.1765], ["C", 0.6667, 0.8333, 0.1765], ["C", 0.5, 1.0, 0.1765], ["C", 0.6667, 0.3333, 0.1765], ["C", 0.8333, 0.6667, 0.1765], ["C", 0.8333, 0.1667, 0.1765], ["Si", 1.0, 0.5, 0.2174], ["Si", 0.1667, 0.8333, 0.2174], ["Si", 0.0, 0.0, 0.2174], ["Si", 0.1667, 0.3333, 0.2174], ["Si", 0.3333, 0.6667, 0.2174], ["Si", 0.3333, 0.1667, 0.2174], ["Si", 0.5, 0.5, 0.2174], ["Si", 0.6667, 0.8333, 0.2174], ["Si", 0.5, 1.0, 0.2174], ["Si", 0.6667, 0.3333, 0.2174], ["Si", 0.8333, 0.6667, 0.2174], ["Si", 0.8333, 0.1667, 0.2174], ["C", 0.1667, 0.6667, 0.231], ["C", 0.3333, 0.0, 0.231], ["C", 0.1667, 0.1667, 0.231], ["C", 0.3333, 0.5, 0.231], ["C", 0.5, 0.8333, 0.231], ["C", 0.5, 0.3333, 0.231], ["C", 0.6667, 0.6667, 0.231], ["C", 0.8333, 0.0, 0.231], ["C", 0.6667, 0.1667, 0.231], ["C", 0.8333, 0.5, 0.231], ["C", 0.0, 0.8333, 0.231], ["C", 0.0, 0.3333, 0.231], ["H", 0.1667, 0.6667, 0.2541], ["H", 0.3333, 0.0, 0.2541], ["H", 0.1667, 0.1667, 0.2541], ["H", 0.3333, 0.5, 0.2541], ["H", 0.5, 0.8333, 0.2541], ["H", 0.5, 0.3333, 0.2541], ["H", 0.6667, 0.6667, 0.2541], ["H", 0.8333, 0.0, 0.2541], ["H", 0.6667, 0.1667, 0.2541], ["H", 0.8333, 0.5, 0.2541], ["H", 0.0, 0.8333, 0.2541], ["H", 0.0, 0.3333, 0.2541], ["La", 0.5426, 0.3054, 0.6614], ["O", 0.0017, 0.5133, 0.627], ["O", 0.3341, 0.1795, 0.6283], ["O", 0.1678, 0.8305, 0.6275], ["La", 0.0274, 0.1488, 0.9275], ["O", 0.0997, 0.9721, 0.8183], ["O", 0.5151, 0.5011, 0.6288], ["La", 0.138, 0.773, 0.8327], ["O", 0.6602, 0.3344, 0.9637], ["O", 0.8195, 0.3944, 0.6812], ["O", 0.7808, 0.1748, 0.8903], ["O", 0.915, 0.6469, 0.8042], ["La", 0.9747, 0.3756, 0.8538], ["O", 0.9255, 0.1407, 0.6855], ["Al", 0.9117, 0.6775, 0.8934], ["O", 0.836, 0.6186, 0.7446], ["La", 0.5732, 0.5141, 0.7416], ["O", 0.6407, 0.1137, 0.7022], ["O", 0.9992, 0.5744, 0.8953], ["O", 0.0913, 0.3493, 0.8999], ["La", 0.8255, 0.3843, 0.9274], ["O", 0.1498, 0.827, 0.9647], ["O", 0.3469, 0.0597, 0.6825], ["La", 0.8199, 0.4265, 0.7819], ["O", 0.4917, 0.6346, 0.8266], ["O", 0.9232, 0.7628, 0.8601], ["La", 0.641, 0.6824, 0.9289], ["O", 0.6793, 0.8758, 0.8967], ["O", 0.6722, 0.8401, 0.6269], ["La", 0.2867, 0.35, 0.8713], ["O", 0.6696, 0.8483, 0.9646], ["La", 0.6924, 0.9363, 0.7206], ["O", 0.6651, 0.7578, 0.7576], ["La", 0.2511, 0.5118, 0.7996], ["O", 0.3503, 0.0419, 0.7778], ["O", 0.1927, 0.3122, 0.8266], ["La", 0.3476, 0.5082, 0.6634], ["O", 0.5696, 0.5105, 0.6862], ["Al", 0.7656, 0.0199, 0.872], ["O", 0.7581, 0.3671, 0.838], ["La", 0.077, 0.2539, 0.729], ["O", 0.6337, 0.9822, 0.8447], ["La", 0.9229, 0.8308, 0.7724], ["O", 0.9149, 0.3602, 0.7351], ["La", 0.4308, 0.087, 0.7283], ["O", 0.9708, 0.7602, 0.6761], ["O", 0.8024, 0.8412, 0.8157], ["La", 0.6023, 0.8487, 0.7994], ["O", 0.3506, 0.6697, 0.9665], ["O", 0.9908, 0.8289, 0.9171], ["Al", 0.7584, 0.2962, 0.7134], ["O", 0.4223, 0.5549, 0.9014], ["O", 0.3242, 0.9288, 0.8642], ["La", 0.0191, 0.6343, 0.7138], ["O", 0.0005, 0.4998, 0.9628], ["O", 0.5135, 0.9334, 0.7544], ["O", 0.238, 0.1701, 0.9067], ["O", 0.8332, 0.1706, 0.9618], ["La", 0.4298, 0.754, 0.8681], ["Al", 0.0287, 0.6772, 0.6473], ["La", 0.4544, 0.3174, 0.9348], ["O", 0.2435, 0.2953, 0.6907], ["O", 0.4578, 0.3093, 0.8459], ["O", 0.2024, 0.584, 0.8497], ["O", 0.7327, 0.5448, 0.9041], ["O", 0.01, 0.4202, 0.8028], ["O", 0.5194, 0.0194, 0.6265], ["La", 0.1403, 0.0731, 0.6637], ["O", 0.5069, 0.509, 0.9652], ["Al", 0.3374, 0.8722, 0.7704], ["Al", 0.9477, 0.9229, 0.8408], ["O", 0.2045, 0.8016, 0.7434], ["O", 0.1492, 0.329, 0.6296], ["La", 0.7347, 0.7239, 0.6598], ["O", 0.3168, 0.147, 0.9651], ["La", 0.6163, 0.0028, 0.9338], ["O", 0.5347, 0.77, 0.6865], ["O", 0.9396, 0.026, 0.7437], ["Al", 0.9892, 0.821, 0.9545], ["La", 0.2758, 0.9559, 0.9166], ["O", 0.9943, 0.9813, 0.9658], ["O", 0.8593, 0.6595, 0.6261], ["La", 0.3918, 0.8634, 0.6618], ["La", 0.2135, 0.5633, 0.9299], ["O", 0.5213, 0.1604, 0.91], ["O", 0.6248, 0.3198, 0.7316], ["O", 0.9835, 0.9925, 0.6267], ["O", 0.5905, 0.4321, 0.7891], ["O", 0.3283, 0.7734, 0.8007], ["O", 0.9363, 0.0525, 0.8622], ["O", 0.6929, 0.3228, 0.6255], ["La", 0.5564, 0.1629, 0.86], ["La", 0.6767, 0.5541, 0.8326], ["O", 0.1552, 0.6555, 0.6734], ["O", 0.4671, 0.993, 0.9664], ["O", 0.2949, 0.3635, 0.7622], ["O", 0.8289, 0.6713, 0.9654], ["La", 0.889, 0.2676, 0.6513], ["La", 0.3228, 0.2208, 0.8011], ["O", 0.3788, 0.8116, 0.9131], ["O", 0.3451, 0.6726, 0.6275], ["O", 0.1667, 0.3312, 0.9624]]}, "definitions": "The barrier for holes is the channel's valence edge less the insulator's, and that for electrons is the insulator's conduction edge less the channel's. By our own rule, the glass's valence edge passes over one filled level for every 20 anions, which in oxides usually puts it 0.2 to 0.7 eV under the highest, and with nitrogen can put it further. Its conduction edge passes over up to as many empty levels that are spread over fewer than ten atoms.", "run_times": ["r²SCAN and HSE06 on the channel's crystal (8 atoms): 8 s on 16 vCPUs (Intel Xeon).", "melt, quench and vibrations of the glass with PET-MAD, 6 runs (100 atoms): 1,351 to 2,062 s each on 4 vCPUs (AMD EPYC).", "r²SCAN relaxation of the glass in the DFT code, 6 runs (100 atoms): 191 to 629 s each on 16 vCPUs (AMD EPYC, Intel Xeon).", "levels of the glass in the DFT code, once with HSE06 and twice with dielectric-dependent PBE0, 6 runs (100 atoms): 270 to 634 s each on 16 vCPUs (AMD EPYC, Intel Xeon).", "melt and quench of the insulator on the channel with PET-MAD, 10 runs (270 atoms): 834 to 1,866 s each on 16 vCPUs (AMD EPYC, Intel Xeon).", "r²SCAN relaxation of the stack in the DFT code, 10 runs (366 atoms): 255 to 472 s each on 16 vCPUs (AMD EPYC, Intel Xeon)."]}